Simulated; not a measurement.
{"formula": "Cs4Mn2PdF12", "space_group": "I4_1/amd", "property": "relaxed structure and formation energy", "method": {"name": "r²SCAN+U (U = 1.7 eV on Mn)", "program": "dft", "known_error": "On oxides and halides with a U in our tests, it missed measured formation enthalpies by 0.03 eV per atom and volumes by 1% on average. Its competing phases and elements may have used any of our builds. Put on one zero, their energies agreed within 0.13 meV per atom in nine of ten, but about one magnetic run in fifty ended in another state."}, "notes": ["A learned potential took the relaxation's first steps, and DFT finished it. No distortion of lower symmetry was looked for, except any that an order of spins or orbitals brings, so the crystal may be unstable against one.", "The hull is built from a list of measured and predicted phases of these elements, in the same method. Most of those were relaxed by a learned potential and then loosely by DFT, which in a few left the potential's cell as it was.", "The energies of the metals with a U, and of O₂, F₂ and Cl₂, each have a shift that is fitted to measured formation enthalpies.", "In our tests on fluorides of Cr and Co, the method favoured the metal's higher valence by about 0.2 eV per metal atom, which bears on the energy above the hull.", "A label such as F1 counts that element's sites, in the structure's order.", "The formation energy is relative to bcc Cs, Mn's fitted energy, fcc Pd (ferromagnetic in r²SCAN, unlike the real metal; the moments lower that metal by about 10 meV per Pd atom) and F₂'s fitted energy.", "Our list of phases has no other structure of this formula, so none was compared.", "In our tests on five chlorides and bromides, the gap in r²SCAN with a U was up to 1.5 eV too narrow. We have tested no fluoride, whose gap may be several eV too narrow.", "r²SCAN+U can choose the wrong magnetic order, or give one to a crystal that really has none."], "caution": "Some of these results are doubtful; see the notes after them.", "structure": {"origin_choice": 2, "cell": {"a": 8.566, "c": 19.198}, "sites": [["Cs", "16f", 0.2581, 0, 0], ["Mn", "8e", 0, 0.25, 0.1231], ["Pd", "4a", 0, 0.75, 0.125], ["F", "8e", 0, 0.25, 0.0269], ["F", "8e", 0, 0.25, 0.2193], ["F", "16h", 0, 0.016, 0.8756], ["F", "16h", 0, 0.0368, 0.6269]], "relaxed_in": "r²SCAN+U (U = 1.7 eV on Mn)", "before_relaxation": {"source": "a measured one from the Crystallography Open Database", "space_group": "I4_1/amd", "origin_choice": 2, "cell": {"a": 8.59, "c": 19.211}, "sites": [["Cs", "16f", 0.2598, 0, 0], ["Mn", "8e", 0, 0.25, 0.1223], ["Pd", "4a", 0, 0.75, 0.125], ["F", "8e", 0, 0.25, 0.0268], ["F", "8e", 0, 0.25, 0.2178], ["F", "16h", 0, 0.0182, 0.876], ["F", "16h", 0, 0.0392, 0.6279]]}}, "values": {"formation_energy_eV_per_atom": -2.773, "energy_above_hull_meV_per_atom": 25, "band_gap_eV": 1.76, "density_g_per_cm3": 4.6, "volume_Å3_per_atom": 18.54, "magnetic_order": "antiferromagnetic", "kind_of_order_is_decided_in_this_method": true, "net_moment_μB_per_formula_unit": 0.0, "dimensions_of_bonding": 3, "is_polar": false, "nearest_neighbours_Å": {"Mn–F": 1.83, "Pd–F": 2.0, "Cs–F": 3.04}, "neighbours": {"Cs": "12 F at 3.04 to 3.26 Å [distorted CsF₁₂ cuboctahedron]", "Mn": "6 F (2 at 1.83, 2 at 1.85 and 2 at 2.28 Å) [MnF₆ octahedron, uneven bonds]", "Pd": "4 F at 2.00 Å [PdF₄ square]", "F1, F2 and F4": "1 Mn at 1.83 to 1.85 Å and 4 Cs at 3.04 to 3.21 Å", "F3": "1 Pd at 2.00 Å, 1 Mn at 2.28 Å (Pd–F–Mn 180°) and 4 Cs (2 at 3.23 and 2 at 3.26 Å)"}, "shortest_distances_of_other_pairs_Å": {"Cs–Mn": 3.85, "Cs–Pd": 3.9}, "lowest_mixture_of_other_formulas": [{"formula": "Cs2MnF6", "space_group": "Fm-3m", "share_of_atoms": 0.947, "formation_energy_eV_per_atom": -2.954, "structure_is_from": "the Materials Project"}, {"formula": "Pd", "share_of_atoms": 0.053}], "energy_above_that_mixture_meV_per_atom": 25}, "measured": ["Measured at an unlisted temperature: a = 8.590 Å and c = 19.211 Å (Fischer and Müller, Zeitschrift für anorganische und allgemeine Chemie 628, 1532, 2002; COD 1531403). The relaxed volume is 0.6% smaller. In the measured cell, the relaxed fractional coordinates put every atom within 0.03 Å of its measured place.", "Measured: volume 18.65 Å³/atom (diffraction)."], "notes_on_the_results": {"notes": ["Through its 6 F, Mn shares corners with 2 Pd. Through its 4 F, Pd shares corners with 4 Mn. That count leaves out Cs.", "The relaxed crystal is itself among the listed phases, one from the Materials Project, and the Materials Project or the COD lists a sample in its space group.", "Occupations of the d shells' natural orbitals, out of 1 for each spin, with U = 1.7 eV on Mn: Mn, majority 1.00 × 2, 0.99, 0.96, 0.38 and minority 0.23, 0.10 × 2, 0.07 × 2.", "The electrons with a U may settle in several states, and this is the lowest that a search found in this cell.", "Whether the band gap is direct is left open, since the calculated cell is nearly 4 copies of a smaller one, whose bands it folds together."]}, "run_times": {"relaxation_and_ground_state": ["The learned potential PET-OMat, first guess at the structure, which DFT may not use (38 atoms): 11 s on 4 vCPUs (AMD EPYC).", "r²SCAN+U single point, 7 runs (38 atoms, spin-polarised): from 31 s (16 k-points) to 42 s (16 k-points, light settings) on 4 vCPUs (AMD EPYC), summing to 4.0 min.", "r²SCAN+U single point, 7 runs (spin-polarised): from 13 s (38 atoms, 16 k-points, light settings) to 38 s (38 atoms, 75 k-points) on 16 vCPUs (AMD EPYC), summing to 3.4 min.", "r²SCAN+U search for the lowest filling of the orbitals, 2 runs (38 atoms, 9 k-points, spin-polarised, light settings): 45 to 68 s each on 4 vCPUs (AMD EPYC).", "r²SCAN+U relaxation (38 atoms, 16 k-points, spin-polarised, 7 steps): 28 s on 16 vCPUs (AMD EPYC).", "r²SCAN+U single point with band energies, 3 runs (38 atoms, 75 k-points, spin-polarised): from 67 s (bands at 14 k-points) to 86 s (bands at 21 k-points) on 16 vCPUs (AMD EPYC), summing to 3.8 min.", "Together these used 2.5 vCPU-hours."]}}